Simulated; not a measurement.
{"formula": "LuNiC2", "space_group": "Amm2", "property": "sound speeds, the Debye temperature, and rough estimates of the thermal conductivity", "method": {"name": "Christoffel's equation for sound, starting from the crystal as relaxed in BLYP", "program": "dft", "run_in": "BLYP", "by_quantity": ["Debye temperature, longitudinal speed of sound, transverse speed of sound: BLYP, from the elastic constants"], "in_general": "The elastic constants, from strained cells in the ground state's own method, give the speeds and the Debye temperature. Cahill's model gives the conductivity of a glass, and Slack's formula a rough one for the crystal, with no scattering calculated and the anharmonicity guessed from Poisson's ratio. In our test on 51 measured crystals, with r²SCAN's elastic constants, Slack's was typically off by a factor of 2.6, either way. The ground state's own program gives the stresses. Our own scripts fit the elastic constants to them, and apply the published formulas."}, "structure": {"cell": {"a": 3.554, "b": 4.523, "c": 6.047}, "sites": [["Lu", "2a", 0, 0, 0], ["Ni", "2b", 0.5, 0, 0.3865], ["C", "4e", 0.5, 0.151, 0.6992]], "relaxed_in": "BLYP", "starting_structure": "a calculated one from the Materials Project"}, "values": {"longitudinal_sound_speed_of_a_polycrystal_in_km/s": 5.42, "shear_sound_speed_of_a_polycrystal_in_km/s": 3.09, "Debye_mean_of_the_sound_speeds_in_km/s": 3.4, "highest_sound_speed_in_any_direction_in_km/s": 6.42, "lowest_sound_speed_in_any_direction_in_km/s": 2.71, "acoustic_impedance_of_a_polycrystal_in_MRayl": 47.8, "Debye_temperature_from_the_elastic_constants_in_K": 440, "least_lattice_thermal_conductivity_at_300_K_by_Cahill's_model_in_W/(m_K)": 1.07, "lattice_thermal_conductivity_at_300_K_by_Slack's_formula_in_W/(m_K)": null}, "notes_on_the_results": {"notes": ["Sound, from the elastic constants by the DFT code's BLYP: in a polycrystal 5.42 km/s lengthwise and 3.09 in shear, from a bulk modulus of 147 GPa, a shear modulus of 84.3 GPa and a density of 8.80 g/cm³. Its acoustic impedance is 47.8 MRayl.", "The three waves' speeds in km/s are 4.75, 2.83 and 2.71 along a; 6.40, 3.53 and 2.71 along b; 5.77, 3.53 and 2.83 along c. Over all directions they range from 2.71 to 6.42.", "Debye temperature: 440 K, from a mean speed of 3.40 km/s, which is over the single crystal's directions and weights the slowest waves most.", "Cahill's model gives 1.07 W/(m K) at 300 K for the conductivity that its lattice would have as a glass, which is roughly the least that it could have.", "In BLYP it is a metal, whose electrons carry and scatter heat, so Slack's estimate is left out."]}, "run_times": {"this_calculation": ["BLYP relaxation in a fixed cell for the elastic constants, 6 runs (4 atoms, 8,400 k-points): from 90 s (5 steps) to 3.9 min (6 steps) on 16 vCPUs, summing to 14 min."]}}